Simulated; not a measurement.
{"formula": "Ba4LaPu3O12", "space_group": "C2/m", "property": "magnetic ground state among collinear orders", "method": {"name": "r²SCAN+U (U = 1 eV on Pu)", "program": "dft", "known_error": "Our tests don't give its error for the magnetic order of a compound of Np or Pu, and it can choose the wrong order, or give one to a crystal that really has none."}, "notes": ["The moments are spins alone, and a site's is that within a sphere whose radius is about 0.4 of its atom's shortest bond.", "A label such as Pu1 counts that element's sites, in the structure's order.", "The values with spin–orbit coupling rest on a further run, with no atom moved and the spins started along c. All the others leave it out. A small change in an actinide's spin doesn't show that the coupling matters little.", "The moments on plutonium are the spins alone, without the orbital moment, which opposes the spin and is usually as large or larger. The real moments on plutonium, and their order, may be quite different, or they may vanish.", "With spin–orbit coupling a gap in r²SCAN+U is usually too narrow, so it needn't be nearer the real one than the gap without.", "With a U, an order of the f orbitals can distort a crystal far more than it really does."], "caution": "Some of these results are doubtful; see the notes after them.", "values": {"magnetic_order": "antiferromagnetic", "kind_of_order_is_decided_in_this_method": true, "net_moment_μB_per_formula_unit": 0.0, "site_moments_μB": {"Pu1": [2.81, -2.81], "Pu2": [3.48, -3.48], "O4": [0.05, -0.05], "O2": [0.05, -0.05], "O3": [0.03, -0.03]}, "with_spin_orbit": {"sizes_of_spin_moments_μB": {"Pu": {"from": 2.64, "to": 3.31}}}, "without_it_on_the_same_k_points": {"sizes_of_spin_moments_μB": {"Pu": {"from": 2.81, "to": 3.48}}}, "list_of_orders": [{"order": "the ground state's order (spins opposed in all of the Pu2–Pu2 pairs at 4.40 Å, none of the Pu1–Pu2 pairs at 4.44 Å and none of the Pu2–Pu2 pairs at 6.27 Å)", "energy_meV_per_magnetic_atom": -0.8}, {"order": "parallel spins", "energy_meV_per_magnetic_atom": 0}, {"order": "spins opposed in half of the Pu2–Pu2 pairs at 4.40 Å, 1/4 of the Pu1–Pu2 pairs at 4.44 Å and half of the Pu2–Pu2 pairs at 6.27 Å", "energy_meV_per_magnetic_atom": 3.3}, {"order": "spins opposed in all of the Pu2–Pu2 pairs at 4.40 Å, all of the Pu1–Pu2 pairs at 4.44 Å and none of the Pu2–Pu2 pairs at 6.27 Å", "energy_meV_per_magnetic_atom": 14.7}]}, "structure": {"cell": {"a": 8.791, "b": 12.549, "c": 7.658, "beta": 125.01}, "sites": [["Ba", "2a", 0, 0, 0], ["Ba", "2b", 0, 0.5, 0], ["Ba", "4f", 0.25, 0.25, 0.5], ["La", "2c", 0, 0, 0.5], ["Pu", "2d", 0, 0.5, 0.5], ["Pu", "4e", 0.25, 0.25, 0], ["O", "4g", 0, 0.2882, 0], ["O", "4i", 0.3047, 0, 0.5738], ["O", "8j", 0.0818, 0.133, 0.7564], ["O", "8j", 0.1583, 0.377, 0.7403]], "relaxed_in": "r²SCAN+U (U = 1 eV on Pu)", "starting_structure": "a calculated one from the Alexandria database"}, "ground_state": {"method": "r²SCAN+U", "program": "dft", "energy_above_hull_meV_per_atom": 30}, "notes_on_the_results": {"notes": ["By their coarse meshes of k-points, the list's energies can be several meV off.", "The crystal's relaxation began in space group Im-3m with 20 atoms in the primitive cell, and didn't keep that symmetry.", "Spins are opposed in all of the Pu2–Pu2 pairs at 4.40 Å and in none of the Pu1–Pu2 pairs at 4.44 Å. The pairs that O bridges at over 140° are Pu–O–Pu at 4.40 Å (155°), all opposed; and Pu–O–Pu at 4.44 Å (163°), all parallel.", "This is the lowest state found from 11 collinear starts. The list's distances and energies, per Pu, are from rougher runs with fewer k-points, on the structure relaxed from parallel spins. With the full k-points, and relaxed only where that promised a gain, this state lies 0.8 meV per Pu below parallel spins. Relaxing this order promised next to no gain, so its structure is the one to which the parallel start relaxed. The list leaves out further states, from +6.6 up.", "The electrons with a U may settle in several states, and this is the lowest that a search found in this cell. The orbitals with a U have less symmetry than the starting structure, and the atoms were free to follow.", "The ground state's band edges weren't searched for again with spin–orbit coupling, so its gap with that may be too wide."]}}